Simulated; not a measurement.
{"formula": "MgTe", "space_group": "P6_3mc", "property": "relaxed structure and ground state", "method": {"name": "PBEsol", "program": "VASP 6.6.1", "in_general": "The crystal is relaxed with density functional theory in VASP, a plane-wave PAW code, using PBEsol, a GGA functional, with spin. DFT starts from a learned potential's guess (PET-MAD or PET-OMat) where that lies near the starting structure, and from the starting structure too where the guess goes far. A few collinear magnetic orders are tried wherever a moment survives, and the relaxation keeps the starting symmetry unless such an order lowers it. All this is at 0 K, for perfectly ordered crystals, without zero-point energy, spin–orbit coupling, a Hubbard U or long-range dispersion forces. VASP gives the energies, forces and stresses, and our own optimiser moves the atoms and the cell, with the stress corrected for the finite cutoff.", "caveats": ["Spin–orbit coupling, which is left out, may narrow this gap. In our tests on 257 tellurides, pooled over methods from PBE and r²SCAN to hybrids and G₀W₀, it took 0.2 eV off the gap in the median, and up to 0.6."]}, "values": {"volume_Å3_per_atom": 33.54, "density_g_per_cm3": 3.76, "formation_energy_eV_per_atom": -0.82, "band_gap_eV": 2.35, "least_direct_gap_eV": 2.35, "magnetic_order": "none"}, "structure": {"cell": {"a": 4.576, "c": 7.399}, "sites": [["Mg", "2b", "1/3", "2/3", 0], ["Te", "2b", "1/3", "2/3", 0.3778]], "relaxed_in": "PBEsol", "starting_structure": "a measured one from the Crystallography Open Database", "before_relaxation": {"space_group": "P6_3mc", "cell": {"a": 4.54, "c": 7.395}, "sites": [["Mg", "2b", "1/3", "2/3", 0], ["Te", "2b", "1/3", "2/3", 0.37]]}}, "measured": ["Measured at an unlisted temperature: a = 4.540 Å and c = 7.395 Å (Klemm and Wahl, Zeitschrift für anorganische und allgemeine Chemie 266, 289, 1951; COD 1538744). The relaxed volume is 1.6% larger. In the measured cell, the relaxed fractional coordinates put every atom within 0.03 Å of its measured place."], "notes_on_the_results": {"notes": ["Relaxed MgTe: space group P6_3mc, 4 atoms in the primitive cell, 33.54 Å³ per atom, 3.76 g/cm³", "Neighbours: Mg has 4 Te (3 at 2.79 and 1 at 2.80 Å) [MgTe₄ tetrahedron]. Te has 4 Mg (3 at 2.79 and 1 at 2.80 Å).", "Formation energy: −0.820 eV per atom, from hcp Mg (space group P6_3/mmc) and trigonal Te (space group P3_121).", "Magnetism: no moments survive from a start with parallel spins.", "Band gap (PBEsol): 2.35 eV, direct, at Γ. Spin–orbit coupling, which is left out, may narrow this gap. In our tests on 257 tellurides, pooled over methods from PBE and r²SCAN to hybrids and G₀W₀, it took 0.2 eV off the gap in the median, and up to 0.6."]}, "run_times": {"this_calculation": ["VASP, PBEsol single point, 2 runs (4 atoms): 10 s (196 k-points) and 15 s (48 k-points, spin-polarised, light settings) on 16 vCPUs (Intel Xeon).", "The learned potential PET-OMat, finite-difference Hessian to precondition DFT's relaxation (4 atoms): 13 s on 4 vCPUs (Intel Xeon).", "VASP, PBEsol relaxation (4 atoms, 48 k-points, 3 steps): 25 s on 16 vCPUs (AMD EPYC).", "VASP, PBEsol single point with band energies (4 atoms, 75 k-points, bands at 63 k-points): 19 s on 16 vCPUs (Intel Xeon).", "Together these used 19 vCPU-minutes."]}}